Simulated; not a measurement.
{"formula": "GdNiAl4Ge2", "space_group": "R-3m", "property": "magnetic ground state among collinear orders", "method": {"name": "r²SCAN", "program": "dft", "known_error": "On compounds whose moments are Gd's in our tests, it told rightly whether a magnet has a net moment or is an antiferromagnet in 74 of 88, and gave a net moment to 14 of the 68 antiferromagnets. Its competing phases and elements may have used one too. Put on one zero, their energies agreed within 0.13 meV per atom in nine of ten, but about one magnetic run in fifty ended in another state."}, "notes": ["The moments are spins alone, and a site's is that within a sphere whose radius is about 0.4 of its atom's shortest bond.", "r²SCAN can choose the wrong magnetic order in a metal."], "caution": "Some of these results are doubtful; see the notes after them.", "values": {"magnetic_order": "antiferromagnetic", "kind_of_order_is_decided_in_this_method": false, "net_moment_μB_per_formula_unit": 0.0, "site_moments_μB": {"Gd": [7.05, -7.05]}, "list_of_orders": [{"order": "the ground state's order (spins opposed in none of the Gd–Gd pairs at 4.08 Å, none at 7.06 Å and all at 10.60 Å)", "energy_meV_per_magnetic_atom": -1.7}, {"order": "parallel spins", "energy_meV_per_magnetic_atom": 0}, {"order": "spins opposed in 2/3 of the Gd–Gd pairs at 4.08 Å, 2/3 at 7.06 Å and 1/3 at 10.60 Å", "energy_meV_per_magnetic_atom": 0.8}, {"order": "spins opposed in 2/3 of the Gd–Gd pairs at 4.08 Å, 2/3 at 7.06 Å and 2/3 at 10.60 Å", "energy_meV_per_magnetic_atom": 1.2}]}, "measured": ["Measured: saturation moment per atom 0.8413 μB (polycrystal, in a saturating field, 3 K, VSM magnetisation at 80 kOe).", "Measured: saturation moment per atom 0.8375 μB (single crystal, in a saturating field, 1.8 K, magnetisation at 7 T)."], "structure": {"cell": {"a": 4.078, "c": 30.991}, "sites": [["Gd", "3a", 0, 0, 0], ["Ni", "3b", 0, 0, 0.5], ["Al", "6c", 0, 0, 0.1889], ["Al", "6c", 0, 0, 0.4232], ["Ge", "6c", 0, 0, 0.2758]], "relaxed_in": "r²SCAN", "starting_structure": "a calculated one from the Open Quantum Materials Database"}, "ground_state": {"method": "r²SCAN", "program": "dft", "energy_above_hull_meV_per_atom": 0}, "notes_on_the_results": {"notes": ["By their coarse meshes of k-points, the list's energies can be several meV off.", "The magnetic order is undecided, since the lowest states are too close to rank with confidence. One of them has a net moment of 7.0 μB per formula unit, and the values are for another. Spins are parallel out to 8.16 Å, and opposed in all of the Gd–Gd pairs at 10.60 Å and in none at 10.79 Å. The spins form alternating (001) layers, 10.3 Å apart.", "This is the lowest state found from five collinear starts. The list's distances and energies, per Gd, are from rougher runs with fewer k-points, on the structure relaxed from parallel spins. With the full k-points, and relaxed only where that promised a gain, this state lies 2.4 meV per Gd below parallel spins. Relaxing this order promised next to no gain, so its structure is the one to which the parallel start relaxed. The list leaves out further states, from +2.0 up."]}}